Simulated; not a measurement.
{"formula": "SrNb2O6", "space_group": "C2/m", "property": "core-level binding energy in X-ray photoemission", "of": {"line": "O 1s"}, "method": {"name": "HSE06 without the valence electrons' spin–orbit coupling, with a core electron taken out of one atom in a supercell of 54 atoms, and the valence electrons relaxed (ΔSCF)", "program": "dft", "known_error": "In our tests without moments, this calculation in HSE06 missed 25 measured lines of B to Ti by 0.45 eV on average, mostly on the low side."}, "notes": ["The hole leaves the supercell charged. The DFT code adds 0.58 eV for its periodic images, with the electrons' permittivity of 3.4 to 4.1 that it gives in r²SCAN.", "Counted from the valence band's top, an energy tells as much of that top as of the atom's charge, and a spectrum that is counted from the Fermi level would lie higher.", "The sites of O are numbered as the structure lists them, and a value without a site is the mean over its atoms.", "The energies are the calculation's own, with no measured line to set their scale. In the supercell, the DFT code's search for a lower state of the electrons was off. Satellites, vibrations and surfaces are left out.", "The remaining notes are on the crystal's structure and ground state.", "In a wide-gap oxide of Ti, V, Nb, Ta, Mo or W, the gap in r²SCAN is typically 0 to 15% below the measured edge of absorption, by our tests."], "values": {"binding_energy_from_the_valence_band_top_eV": 526.25, "binding_energy_from_the_valence_band_top_by_site_eV": {"O1": 526.13, "O2": 526.62, "O3": 526.0}, "counted_from": "the valence band's top"}, "structure": {"cell": {"a": 9.989, "b": 3.868, "c": 7.539, "beta": 114.58}, "sites": [["Sr", "2a", 0, 0, 0], ["Nb", "4i", 0.1776, 0, 0.6214], ["O", "4i", 0.0153, 0, 0.6775], ["O", "4i", 0.3, 0, 0.4342], ["O", "4i", 0.3266, 0, 0.8626]], "relaxed_in": "r²SCAN", "starting_structure": "a calculated one from the Alexandria database"}, "ground_state": {"method": "r²SCAN", "program": "dft", "energy_above_hull_meV_per_atom": 23, "magnetic_order": "none"}, "notes_on_the_results": {"notes": ["The same calculation in plain r²SCAN gives a mean of 527.65 eV. Part of that difference is the core's own, and alike in all of the element's crystals.", "The remaining notes are on the crystal's structure and ground state.", "The crystal lies 23 meV per atom above another structure of this formula, a measured one (COD 1530911) in space group P2_1/c."]}, "run_times": {"this_property": ["HSE06 single point (9 atoms, 54 k-points): 8 s on 16 vCPUs (AMD EPYC).", "r²SCAN DFPT permittivity and Born charges with their ground state (9 atoms, 72 k-points, further k-points of its own for the field's response): 11 s on 16 vCPUs (AMD EPYC).", "pydefect, image-charge correction: 2 s on 4 vCPUs (AMD EPYC).", "HSE06 ΔSCF core-level binding energy from a ground state and a spin-polarised core-hole run, 3 runs (54 atoms, 9 k-points): 18 to 24 min each on 16 vCPUs (AMD EPYC), summing to 62 min.", "r²SCAN single point (9 atoms, 54 k-points): 5 s on 4 vCPUs (AMD EPYC).", "r²SCAN ΔSCF core-level binding energy from a ground state and a spin-polarised core-hole run, 3 runs (54 atoms, 9 k-points): 51 to 63 s each on 16 vCPUs (AMD EPYC), summing to 2.8 min.", "Together these used 17 vCPU-hours."]}}